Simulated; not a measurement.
{"formula": "SrZnAl", "space_group": "Cmce", "property": "plasma frequency and Fermi velocity", "method": {"name": "r²SCAN", "program": "The DFT code and BoltzTraP2 26.3.1", "known_error": "In our tests on 28 metals, its plasma frequencies missed the measured ones by 13% in the median and were mostly too high, most of all in the magnets Fe and FeSn, at 1.7 and 2.6 times the measured."}, "notes": ["BoltzTraP2 interpolated the bands from 2056 irreducible k-points. The sums over the Fermi surface are at 300 K, without spin–orbit coupling. The plasma frequency is Drude's, unscreened. All electrons are taken to have one mean free path λ, which isn't calculated. Correlations that make electrons heavier are left out."], "values": {"plasma_frequency_eV": 4.02, "rms_fermi_velocity_1e5_m_per_s": 5.06, "resistivity_times_mean_free_path_1e-16_ohm_m2": 16.8, "lowest_plasma_frequency_eV": 3.65, "highest_plasma_frequency_eV": 4.24, "resistivity_times_mean_free_path_along_best_axis_1e-16_ohm_m2": 15.1, "resistivity_times_mean_free_path_along_worst_axis_1e-16_ohm_m2": 20.4}, "structure": {"cell": {"a": 8.61, "b": 9.165, "c": 7.941}, "sites": [["Sr", "8e", 0.25, 0.1243, 0.25], ["Zn", "8f", 0, 0.1245, 0.5836], ["Al", "8f", 0, 0.1258, 0.9161]], "relaxed_in": "r²SCAN", "starting_structure": "a calculated one from the Alexandria database"}, "ground_state": {"method": "r²SCAN", "program": "dft", "energy_above_hull_meV_per_atom": 46, "magnetic_order": "none"}, "notes_on_the_results": {"notes": ["The plasma frequency is 4.24 eV along b, 4.15 along c and 3.65 along a, with a root mean square of 4.02. On their own k-mesh, these sums have 0.63 states per eV and atom at the Fermi level.", "The resistivity times λ is 15.1 × 10⁻¹⁶ Ω m² along b, 15.9 along c and 20.4 along a, with a harmonic mean of 16.8.", "The remaining notes are on the crystal's structure and ground state.", "Another structure of this formula, one from Alexandria in space group C2/m, lies 30 meV per atom below the crystal."]}, "run_times": {"this_property": ["r²SCAN single point with band energies, 9 runs (12 atoms, 150 k-points): from 11 s (bands at 55 k-points) to 46 s (bands at 2,056 k-points) on 16 vCPUs (Intel Xeon), summing to 3.4 min.", "BoltzTraP2, band interpolation and Boltzmann transport, 5 runs (12 atoms, 8 bands): from 4 s (55 irreducible k-points) to 25 s (2,056 irreducible k-points) on 4 vCPUs (Intel Xeon), summing to 45 s.", "Together these used 57 vCPU-minutes."]}}